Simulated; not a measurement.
{"formula": "KBaYSi2O7", "space_group": "P2_1/c", "property": "point defect", "of": {"defect": "V on Y's site"}, "method": {"name": "r²SCAN supercell at one k-point, searched from several starting structures in PBEsol, corrected for its size, and set against HSE06's band edges", "program": "VASP 6.6.1, with our DFT code for the band edges and the permittivity, and pydefect 0.10.1 for the correction", "known_error": "Twenty-nine levels of Ti to Cu, nearly all in tetrahedral semiconductors, were 0.2 eV from measured ones on average, but both in gaps of over 3.5 eV were 0.8 too high; formation energies were 0.5 eV off for Schottky and Frenkel pairs, nearly all in halides, and a like calculation of neutral oxygen vacancies was 0.8 eV off."}, "notes": ["Charges from +2 to −2 were calculated, in a supercell of 96 atoms whose images lie 11.3 Å apart. There, at one mean-value k-point, away from Γ, VASP relaxed 26 defect structures with PBEsol, and then, with r²SCAN, the best at each charge that the defect held. A relaxation stops, often at its first step in the second functional, once it is predicted to gain under 4 meV more in the first or 8 meV in the second, and that gain is counted. One that runs out of steps may have up to 50 meV left. The size correction (after Kumagai and Oba) uses a static permittivity of 9.0 to 11.9 by axis.", "Where V has a partly filled d or f shell, its levels are less sure, since r²SCAN misplaces such a shell.", "Only the nearest neighbours are listed, so longer bonds may be left out.", "The remaining notes are on the crystal's structure and ground state.", "The gap in r²SCAN is typically 20 to 30% too narrow, by our tests."], "caution": "Some of these results are doubtful; see the notes after them.", "values": {"stable_charges": null, "transition_levels": null, "formation_energy_with_fermi_level_at_valence_band_top_eV": null, "formation_energy_with_fermi_level_in_mid_gap_eV": null}, "structure": {"cell": {"a": 9.78, "b": 5.729, "c": 14.237, "beta": 117.01}, "sites": [["K", "4e", 0.0041, 0.2347, 0.1351], ["Ba", "4e", 0.4648, 0.2309, 0.328], ["Y", "4e", 0.2612, 0.2406, 0.5218], ["Si", "4e", 0.171, 0.7447, 0.1464], ["Si", "4e", 0.3265, 0.7287, 0.3786], ["O", "4e", 0.0088, 0.2404, 0.4361], ["O", "4e", 0.1777, 0.7029, 0.7638], ["O", "4e", 0.2577, 0.0013, 0.6513], ["O", "4e", 0.2639, 0.5395, 0.6271], ["O", "4e", 0.2998, 0.0347, 0.9083], ["O", "4e", 0.3239, 0.5807, 0.9612], ["O", "4e", 0.4798, 0.7431, 0.3613]], "relaxed_in": "r²SCAN", "starting_structure": "a measured one from the Crystallography Open Database"}, "ground_state": {"method": "r²SCAN", "program": "our DFT code", "energy_above_hull_meV_per_atom": 0, "magnetic_order": "none"}, "notes_on_the_results": {"notes": ["The band edges are HSE06's, by our DFT code, 6.5 eV apart. Aligned by the mean electrostatic potential, HSE06's valence-band top lies 0.79 eV below r²SCAN's, and its conduction-band bottom 0.22 eV above r²SCAN's, whose gap is 5.47 eV with the supercell's settings. Unless it is said below, a deep level stays put while those edges move, so its depth changes by that edge's shift.", "The defect's levels aren't settled, since at a charge of −2 a run didn't finish or didn't settle.", "The study goes on without counting those runs of the defect, so none of the numbers below is settled. That leaves no calculated state at a charge of −2, though one there may be stable. It may lie far lower, so any formation energy below may be far too high, and any charge beyond those that were calculated is a guess. As the Fermi level rises through the gap, the defect's charge goes from +2 to +1, then 0, then −1. (+2/+1) lies 1.60 eV above the valence-band top and 4.89 eV below the conduction-band bottom. (+1/0) lies 2.59 eV above the valence-band top and 3.90 eV below the conduction-band bottom. (0/−1) lies 4.24 eV above the valence-band top and 2.25 eV below the conduction-band bottom.", "At a charge of +2, it has 6 O at 1.87 to 2.04 Å, where Y had 6 O at 2.20 to 2.32 Å, and 3 O atoms have moved 0.6 to 0.7 Å off their sites. At a charge of +1, with one unpaired electron and 91% of the atoms' spin on one V, it has 6 O at 1.90 to 2.08 Å, where Y had 6 O at 2.20 to 2.32 Å. At a charge of 0, with two unpaired electrons and 97% of the atoms' spin on one V, it has 6 O at 2.02 to 2.16 Å, where Y had 6 O at 2.20 to 2.32 Å. At a charge of −1, with three unpaired electrons and 99% of the atoms' spin on one V, it has 6 O at 2.18 to 2.24 Å, where Y had 6 O at 2.20 to 2.32 Å.", "Formation energy, not settled: 0.68 eV with the Fermi level in mid-gap (−3.51 eV at the valence-band top and −1.56 eV at the conduction-band bottom), under the conditions of growth that favour the defect most, with chemical potentials, counted from the elements at 0 K, of −1.71 eV for V and −5.52 eV for Y, in equilibrium with solid K₃YSi₂O₇ (structure by analogy), solid BaSiO₃ from the Materials Project and solid KV₃Si₂O₉ (structure by analogy). Where the energy is below zero, the defect would form until it had moved the Fermi level.", "At a charge of +1 the defect can capture an electron from the conduction-band bottom, which frees 3.90 eV. Its luminescence isn't settled, since its levels aren't, so these numbers are only for information. The atoms then move, by 4.5 amu^½ Å in mass-weighted distance, and give 1.20 eV to phonons, so the emission peaks at 2.70 eV. Of that relaxation, 0.41 eV is the correction for the cell's size, mostly for the ions' polarisation beyond it. The motion and its forces are only those within the cell. By the forces that set off that motion, the phonons' mean energy is 87 meV, and so the Huang–Rhys factor is 14. That makes the band 0.76 eV wide at half its height in the cold, and 0.79 eV at 300 K. The two states' parabolas cross 1.5 eV up, which is the classical barrier to capture without light. Any error in HSE06's gap passes into these energies."]}, "run_times": {"this_property": ["Our DFT code, r²SCAN single point (48 atoms, 18 k-points): 10 s on 16 vCPUs (AMD EPYC).", "Our DFT code, HSE06 single point (48 atoms, 8 k-points): 2.5 min on 32 vCPUs (AMD EPYC).", "Our DFT code, r²SCAN single point with band energies (48 atoms, 30 k-points, bands at 4 k-points): 16 s on 16 vCPUs (AMD EPYC).", "Our DFT code, r²SCAN DFPT Γ-point phonons, permittivity and Born charges with their ground state (48 atoms, 18 k-points, further k-points of its own for the field's response): 2.6 min on 16 vCPUs (AMD EPYC).", "pydefect, finite-size charge corrections, 24 runs: 2 to 4 s each on 4 vCPUs, summing to 55 s.", "Its runs, timed or not, include those on the perfect crystal, and any on an element, but not those behind its hull of competing phases."]}}